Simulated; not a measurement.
{"formula": "LaScMg4", "space_group": "F-43m", "property": "Bader charges", "method": {"name": "r²SCAN, with Bader's analysis of the density", "program": "our DFT code", "known_error": "In our tests on over 100 crystals, our DFT code's and VASP's mean charges of an element differed by 0.01 e in the median, and by about 0.3 e at most, in perchlorates, where our DFT code's match a calculation with all the electrons."}, "notes": ["A Bader charge is not an oxidation state: in a salt it's usually smaller, and in an alloy it also counts how the atoms share the space.", "Our own script averages the atoms' charges, and gives any maximum of the density on a bond between two like atoms of a non-metal or metalloid to those atoms.", "Electrons between the atoms, as in an electride, count as an atom's unless the density has a maximum there."], "caution": "Some of these results are doubtful; see the notes after them.", "structure": {"cell": {"a": 8.524}, "sites": [["La", "4a", 0, 0, 0], ["Sc", "4c", 0.25, 0.25, 0.25], ["Mg", "16e", 0.6244, 0.6244, 0.6244]], "relaxed_in": "r²SCAN", "starting_structure": "a calculated one from the Alexandria database"}, "values": {"mean_charges_e": {"La": 0.8, "Sc": 0.96, "Mg": null}, "mean_basin_volumes_Å3": {"La": 30.8, "Sc": 20.6, "Mg": 20.7}, "electrons_outside_the_atoms_per_formula_unit": null}, "ground_state": {"method": "r²SCAN", "program": "our DFT code", "energy_above_hull_meV_per_atom": 57, "magnetic_order": "none"}, "notes_on_the_results": {"notes": ["The density has maxima away from the nuclei, whose 2.19 electrons per formula unit belong to no atom.", "Some are so faint that a small change of the density could remove them. Mg has +0.10 e with them and about −0.44 without, so its charge is not settled.", "The basins leave out 14% of the cell, where the density is under 0.001 electrons per bohr³ or belongs to no atom."]}, "run_times": {"this_property": ["Our DFT code, r²SCAN single point with Bader charges (6 atoms, 8×8×8 k-mesh): 31 s on 4 vCPUs (Intel Xeon)."]}}